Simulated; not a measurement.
{"formula": "LiTl(CO3)2", "space_group": "R-3", "property": "band gap", "method": {"name": "HSE06, without phonons or spin–orbit coupling, but for the values that name the coupling", "program": "dft", "known_error": "In our tests on 150 semiconductors to which it gave 1 to 4 eV, HSE06 missed the measured gap by 0.3 eV on average, and was up to about 1 eV too narrow in ionic ones."}, "notes": ["The change that spin–orbit coupling makes to the gap is from HSE06 made self-consistent with it.", "Coordinates of k are in the reciprocal axes of the conventional cell."], "values": {"band_gap_eV": 3.44, "gap_type": "indirect", "valence_top_at": "zone-boundary point k = (0, 0.5, 1)", "conduction_bottom_at": "zone-boundary point k = (0, 0, 1.5)", "least_direct_gap_eV": 4.37, "least_direct_gap_at": "Γ", "band_gap_with_spin_orbit_eV": 3.45, "least_direct_gap_with_spin_orbit_eV": 4.38}, "structure": {"cell": {"a": 4.809, "c": 15.509}, "sites": [["Li", "3a", 0, 0, 0], ["Tl", "3b", 0, 0, 0.5], ["C", "6c", 0, 0, 0.2509], ["O", "18f", 0.0243, 0.2786, 0.7489]], "relaxed_in": "r²SCAN", "starting_structure": "a calculated one from the Alexandria database"}, "ground_state": {"method": "r²SCAN", "program": "dft", "energy_above_hull_meV_per_atom": 0, "band_gap_eV": 2.33, "band_gap_with_spin_orbit_eV": 2.34, "magnetic_order": "none"}, "run_times": {"this_property": ["HSE06 single point with band energies, 2 runs (10 atoms): 4 s (50 k-points, bands at 1 k-point) and 16 s (98 k-points, bands at 4 k-points) on 16 vCPUs (AMD EPYC).", "HSE06+SOC single point with band energies (10 atoms, 50 k-points, bands at 1 k-point): 38 s on 16 vCPUs (Intel Xeon).", "Together these used 15 vCPU-minutes."]}}